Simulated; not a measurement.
{"material": "amorphous SiO₂/largely crystalline HfO₂ with an oxide layer of 75% Ga and 25% Ba", "family": "dipole layers between amorphous silica and largely crystalline hafnia", "design": {"dopant": "Ga", "codopant": "Ba", "share": 25}, "added_cations_1e14_per_cm2": {"Ba": 1.81, "Ga": 5.44}, "method": "Learned potentials made this structure. NEP89 quenched the two films, and PET-MAD relaxed them, and then, with every mass set to 25 u, melted the middle of the stack at 5000 K, held it at 3200 K for 4.5 ps, cooled it to 1400 K in 9 ps and then to 100 K, and relaxed it. r²SCAN at 500 eV (PAW, Γ point, dipole correction) then relaxed it for up to 12 steps, towards 0.12 eV/Å. Atoms tagged 0 stayed where the potentials put them, and those tagged 2 moved as one body. The undoped stacks' and crystalline oxides' values were calculated beforehand in the DFT code, with the same PAW files. A threshold shift is the vacuum step of a blank, which is the same stack with a layer of HfO₂, less this stack's.", "check_against_measurements": "This method missed its check: for six elements, differences between mean shifts were 0.32 V off, where 0.25 was allowed and predicting no change gives 0.44. That supports a large change's direction, and not its size. The other quantities are unchecked. No measured shift was compared for Ba. No measured shift was compared for Ga.", "limits": "There is no silicon channel, gate metal or fixed charge, and the layer was put at the interface by hand. The potentials have no explicit long-range electrostatics. PET-MAD's energies favour large dipoles more than r²SCAN's do, so it probably exaggerates differences between layers. The slab's free faces can set its gap. The melt's height is fixed by an assumed volume for each oxide, which the added thickness mostly repeats.", "note": "This is one small glass. Its step scatters from glass to glass by 0.6 to 1.2 V, depending on the layer, so only the mean of many is a prediction. A state's shares are as the DFT code divides it among the atoms, and another division would give other shares.", "zero_of_the_shifts": "The blank only adds HfO₂ to HfO₂, which should shift nothing, yet its vacuum step lies 0.26 ± 0.05 V from that of the stack with no layer, for an unknown cause. So the zero of these shifts is unsure by about that much, and those from the blank were mostly more negative than the measured ones.", "threshold_shift_of_all_cells_V": {"mean": -0.39, "standard_error": 0.079, "cells": 128, "mean_from_the_stack_with_no_layer": -0.126}, "r2SCAN": {"vacuum_step_hafnia_less_silica_eV": -0.916, "slab_gap_eV": 4.099, "highest_filled_state_shares": {"O": 0.95, "Si": 0.0, "Hf": 0.05, "Ga": 0.0, "Ba": 0.0}, "lowest_empty_state_shares": {"O": 0.59, "Si": 0.07, "Hf": 0.05, "Ga": 0.27, "Ba": 0.02}, "threshold_shift_V": -0.98, "largest_force_left_eV_per_angstrom": 0.094, "dopants": {"Ba": {"effective_coordination_number": 6.42, "oxygen_bond_angstrom": 2.784, "share_of_its_oxygens_on_Si": 0.71, "share_of_its_oxygens_on_Hf": 0.5}, "Ga": {"effective_coordination_number": 4.18, "oxygen_bond_angstrom": 1.877, "share_of_its_oxygens_on_Si": 0.53, "share_of_its_oxygens_on_Hf": 0.42}}, "Si_O_Si_bridges": 41, "oxygens_on_one_Si": 14, "O_O_bonds": 0}, "structure_from_the_learned_potentials": {"cell_angstrom": [10.5, 10.5, 29.0], "elements": "O O O O Si Si O Si Si Si Si O O Si O O O O Si O O O Si O O O Si Si O Si Si Si Si O O O O Si O O O Si O Si O O O O Si O O O O O O Si Si O Si O O O O O Si O O O O Si O O Hf O O O O O O O O O O O O O O Hf O Hf O Hf O O Hf O O O O O Hf Hf O Hf O O O O O Hf O Hf Hf Hf O Hf O Hf O Hf O O O O O O Hf Hf Hf O Hf O O O Hf Hf Hf O O O O Hf Hf O O O Ga O Ga Ga Ga O O Ga O O O O Ba O O Ga Ba", "tags": "1110011010111111010010010010010001010111011110111000001101001110101001011121111211222112221122121211212122222221122212121212111222121121211211121111111111111111111", "positions_angstrom": [[4.826, 7.13, 11.094], [7.499, 6.44, 13.336], [1.434, 4.693, 11.329], [1.158, 9.436, 7.347], [10.282, 9.322, 8.154], [7.234, 5.355, 14.566], [0.736, 0.982, 15.135], [3.871, 9.848, 6.662], [2.056, 4.588, 15.448], [7.702, 5.45, 6.613], [3.648, 0.268, 9.534], [6.515, 8.998, 11.837], [0.868, 6.941, 10.152], [8.343, 6.363, 11.929], [1.907, 0.764, 12.842], [3.951, 7.881, 15.167], [6.388, 6.367, 6.414], [3.422, 0.35, 14.942], [8.786, 3.986, 9.006], [4.925, 8.612, 6.492], [10.213, 4.722, 9.267], [4.45, 1.598, 8.983], [5.206, 7.167, 7.175], [10.34, 1.196, 11.107], [5.641, 7.363, 8.74], [8.546, 9.056, 5.574], [4.947, 8.688, 11.554], [4.771, 2.083, 7.47], [7.656, 3.997, 5.879], [1.082, 5.332, 9.857], [1.164, 9.407, 5.736], [3.706, 4.853, 8.07], [9.131, 0.048, 5.977], [4.876, 5.016, 9.317], [3.899, 6.18, 7.134], [9.663, 5.424, 12.35], [9.299, 10.493, 7.606], [0.789, 5.259, 12.724], [6.082, 0.261, 13.747], [0.977, 9.203, 11.74], [9.624, 7.906, 7.693], [1.185, 0.339, 11.46], [1.401, 6.729, 13.096], [8.957, 2.0, 11.478], [4.498, 9.871, 10.564], [0.422, 7.996, 5.328], [2.222, 0.617, 10.223], [6.682, 3.881, 14.102], [5.707, 6.295, 9.978], [3.931, 3.467, 7.238], [6.352, 2.299, 7.338], [4.395, 0.877, 6.427], [0.125, 0.099, 5.27], [2.744, 9.601, 5.477], [9.246, 2.672, 12.898], [1.882, 0.176, 14.373], [9.46, 7.758, 6.057], [9.156, 7.717, 11.496], [7.792, 2.586, 6.684], [8.871, 6.288, 5.837], [8.721, 4.892, 15.114], [8.474, 3.155, 10.387], [7.192, 6.012, 10.75], [8.246, 1.367, 5.694], [7.222, 10.242, 12.597], [8.867, 2.793, 7.895], [2.164, 3.173, 16.278], [2.251, 5.004, 8.769], [7.91, 5.144, 8.219], [0.072, 8.19, 10.835], [3.472, 9.816, 8.25], [10.233, 9.313, 9.721], [1.66, 2.378, 18.182], [0.362, 6.103, 19.817], [1.436, 9.482, 23.727], [6.335, 6.033, 15.719], [8.463, 4.178, 18.198], [5.961, 4.252, 18.009], [5.894, 7.419, 17.866], [6.678, 5.984, 23.73], [3.195, 9.359, 20.07], [3.618, 5.083, 17.822], [1.75, 7.732, 21.91], [9.493, 9.487, 23.678], [9.49, 5.991, 23.685], [8.387, 9.755, 13.614], [0.392, 2.38, 19.87], [5.53, 0.734, 23.299], [4.28, 4.241, 21.717], [8.122, 5.988, 22.208], [5.622, 9.584, 19.263], [4.583, 7.759, 19.571], [4.28, 0.734, 21.712], [7.006, 4.236, 21.914], [7.22, 5.868, 18.475], [7.005, 0.736, 21.914], [3.123, 6.019, 20.078], [4.236, 5.994, 23.675], [2.7, 0.508, 18.17], [0.935, 4.263, 18.32], [5.534, 4.236, 23.302], [4.412, 0.833, 19.395], [7.004, 7.736, 21.917], [4.509, 4.343, 19.564], [1.753, 0.734, 21.91], [9.532, 0.736, 21.724], [9.492, 2.486, 23.679], [6.679, 9.486, 23.73], [1.751, 4.238, 21.904], [2.868, 9.484, 22.194], [4.237, 9.487, 23.667], [9.567, 0.761, 19.608], [1.837, 6.124, 18.357], [0.288, 0.734, 23.305], [9.532, 4.238, 21.725], [5.53, 7.735, 23.303], [8.336, 9.368, 19.964], [0.288, 4.235, 23.306], [8.459, 7.565, 18.003], [0.286, 7.733, 23.308], [0.366, 9.67, 19.752], [1.434, 5.981, 23.728], [7.922, 0.718, 18.285], [1.435, 2.488, 23.721], [8.834, 9.685, 16.366], [3.133, 2.638, 19.684], [7.002, 2.546, 18.557], [2.871, 5.986, 22.197], [8.12, 9.486, 22.206], [4.238, 2.486, 23.666], [9.885, 4.219, 19.66], [6.679, 2.485, 23.726], [5.383, 1.475, 17.76], [0.024, 1.201, 17.785], [8.122, 2.485, 22.205], [9.795, 7.836, 19.598], [2.869, 2.487, 22.192], [5.649, 2.543, 20.018], [8.378, 2.494, 20.118], [9.533, 7.733, 21.724], [8.393, 5.991, 20.095], [4.469, 6.436, 16.464], [7.213, 9.278, 17.979], [4.28, 7.734, 21.714], [4.048, 8.828, 12.911], [6.163, 9.627, 16.1], [8.435, 3.156, 14.396], [5.728, 5.991, 19.907], [7.555, 10.415, 15.138], [1.911, 9.376, 18.69], [9.829, 0.756, 16.193], [3.61, 5.049, 15.108], [1.509, 9.09, 14.495], [2.656, 7.865, 13.759], [8.279, 1.69, 15.54], [1.467, 5.884, 16.264], [0.803, 7.949, 18.05], [1.162, 4.368, 14.046], [10.009, 7.487, 15.414], [7.722, 0.91, 11.592], [3.347, 7.668, 17.958], [4.768, 9.588, 14.753], [4.734, 2.585, 15.45]]}, "structure_after_r2SCAN": {"cell_angstrom": [10.5, 10.5, 29.0], "elements": "O O O O Si Si O Si Si Si Si O O Si O O O O Si O O O Si O O O Si Si O Si Si Si Si O O O O Si O O O Si O Si O O O O Si O O O O O O Si Si O Si O O O O O Si O O O O Si O O Hf O O O O O O O O O O O O O O Hf O Hf O Hf O O Hf O O O O O Hf Hf O Hf O O O O O Hf O Hf Hf Hf O Hf O Hf O Hf O O O O O O Hf Hf Hf O Hf O O O Hf Hf Hf O O O O Hf Hf O O O Ga O Ga Ga Ga O O Ga O O O O Ba O O Ga Ba", "tags": "1110011010111111010010010010010001010111011110111000001101001110101001011121111211222112221122121211212122222221122212121212111222121121211211121111111111111111111", "positions_angstrom": [[4.706, 7.152, 11.059], [7.408, 6.662, 13.292], [1.356, 4.781, 11.328], [1.158, 9.436, 7.347], [10.282, 9.322, 8.154], [7.046, 5.588, 14.514], [0.542, 1.134, 15.103], [3.871, 9.848, 6.662], [1.799, 4.884, 15.389], [7.702, 5.45, 6.613], [3.604, 0.297, 9.516], [6.409, 8.993, 11.816], [0.832, 6.981, 10.09], [8.244, 6.485, 11.893], [1.718, 0.919, 12.784], [3.735, 8.077, 15.105], [6.388, 6.367, 6.414], [3.208, 0.51, 14.853], [8.786, 3.986, 9.006], [4.925, 8.612, 6.492], [10.218, 4.706, 9.242], [4.45, 1.598, 8.983], [5.206, 7.167, 7.175], [10.236, 1.24, 11.028], [5.641, 7.363, 8.74], [8.546, 9.056, 5.574], [4.836, 8.707, 11.528], [4.771, 2.083, 7.47], [7.656, 3.997, 5.879], [1.063, 5.365, 9.829], [1.164, 9.407, 5.736], [3.706, 4.853, 8.07], [9.131, 0.048, 5.977], [4.852, 5.018, 9.321], [3.899, 6.18, 7.134], [9.506, 5.472, 12.262], [9.299, 10.493, 7.606], [0.624, 5.394, 12.659], [5.889, 0.388, 13.565], [0.974, 9.273, 11.693], [9.624, 7.906, 7.693], [1.097, 0.416, 11.385], [1.181, 6.9, 12.972], [8.844, 2.012, 11.424], [4.441, 9.917, 10.555], [0.422, 7.996, 5.328], [2.169, 0.68, 10.173], [6.459, 4.15, 13.98], [5.635, 6.321, 9.984], [3.931, 3.467, 7.238], [6.352, 2.299, 7.338], [4.395, 0.877, 6.427], [0.125, 0.099, 5.27], [2.744, 9.601, 5.477], [9.065, 2.687, 12.852], [1.666, 0.332, 14.315], [9.46, 7.758, 6.057], [9.12, 7.803, 11.465], [7.792, 2.586, 6.684], [8.871, 6.288, 5.837], [8.522, 5.068, 15.03], [8.387, 3.196, 10.364], [7.109, 6.078, 10.742], [8.246, 1.367, 5.694], [7.071, 10.296, 12.516], [8.867, 2.793, 7.895], [1.874, 3.479, 16.219], [2.251, 5.004, 8.769], [7.91, 5.144, 8.219], [0.066, 8.224, 10.828], [3.472, 9.816, 8.25], [10.223, 9.345, 9.712], [1.309, 2.8, 18.109], [-0.003, 6.514, 19.67], [1.048, 9.901, 23.584], [6.164, 6.312, 15.653], [8.101, 4.59, 18.053], [5.581, 4.69, 17.852], [5.592, 7.821, 17.738], [6.291, 6.402, 23.587], [2.816, 9.737, 19.91], [3.212, 5.367, 17.725], [1.363, 8.15, 21.768], [9.106, 9.906, 23.535], [9.102, 6.41, 23.542], [8.198, 9.874, 13.602], [0.007, 2.801, 19.774], [5.143, 1.153, 23.156], [3.893, 4.66, 21.574], [7.735, 6.406, 22.065], [5.247, 9.992, 19.115], [4.222, 8.152, 19.427], [3.893, 1.153, 21.569], [6.619, 4.655, 21.771], [6.887, 6.273, 18.348], [6.618, 1.154, 21.771], [2.747, 6.422, 19.943], [3.849, 6.413, 23.532], [2.333, 0.928, 18.053], [0.539, 4.667, 18.178], [5.147, 4.654, 23.159], [4.056, 1.234, 19.252], [6.617, 8.155, 21.774], [4.145, 4.737, 19.448], [1.366, 1.153, 21.767], [9.145, 1.154, 21.581], [9.105, 2.904, 23.536], [6.292, 9.905, 23.587], [1.364, 4.657, 21.762], [2.481, 9.902, 22.051], [3.85, 9.905, 23.524], [9.174, 1.201, 19.469], [1.488, 6.51, 18.227], [-0.1, 1.152, 23.162], [9.144, 4.657, 21.582], [5.143, 8.154, 23.16], [7.958, 9.768, 19.814], [-0.099, 4.653, 23.163], [8.151, 7.933, 17.879], [-0.102, 8.151, 23.166], [-0.031, 10.106, 19.622], [1.047, 6.399, 23.585], [7.534, 1.136, 18.145], [1.048, 2.906, 23.578], [8.559, 10.021, 16.331], [2.759, 3.032, 19.614], [6.622, 2.966, 18.398], [2.484, 6.404, 22.054], [7.733, 9.904, 22.063], [3.85, 2.905, 23.523], [9.508, 4.632, 19.525], [6.292, 2.904, 23.583], [4.994, 1.901, 17.606], [-0.342, 1.653, 17.671], [7.735, 2.904, 22.062], [9.451, 8.243, 19.473], [2.482, 2.906, 22.049], [5.286, 2.942, 19.866], [7.985, 2.922, 19.966], [9.146, 8.151, 21.581], [8.033, 6.402, 19.969], [4.228, 6.66, 16.421], [6.885, 9.654, 17.88], [3.892, 8.153, 21.571], [3.887, 8.896, 12.838], [5.887, 9.964, 15.992], [8.208, 3.387, 14.236], [5.356, 6.391, 19.766], [7.308, 10.69, 15.036], [1.504, 9.844, 18.587], [9.566, 1.065, 16.093], [3.358, 5.309, 15.035], [1.294, 9.248, 14.411], [2.443, 8.009, 13.7], [8.017, 1.945, 15.39], [1.181, 6.216, 16.112], [0.514, 8.369, 17.938], [0.953, 4.545, 13.997], [9.68, 7.828, 15.293], [7.621, 0.907, 11.473], [3.074, 7.918, 17.792], [4.551, 9.758, 14.644], [4.406, 2.821, 15.231]]}, "run_times": ["melt and quench of 2 cells with the learned potential PET-MAD, 64 runs (163 atoms): 2,168 to 7,586 s each on 4 vCPUs (AMD EPYC, Intel Xeon).", "r²SCAN relaxation, 128 runs (163 atoms): 116 to 710 s each on 16 vCPUs (AMD EPYC, Intel Xeon).", "HSE06 single point, 4 runs (163 atoms): 454 to 679 s each on 16 vCPUs (AMD EPYC)."]}